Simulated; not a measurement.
{"formula": "CrN", "space_group": "Fm-3m", "property": "Raman spectrum", "method": {"name": "harmonic modes at Γ, from force constants by displacements in r²SCAN", "program": "The DFT code, with our own scripts for the modes and their symmetries", "known_error": "In our tests on 11 magnets with a gap, ten of them with a U, half of 62 measured Raman lines were met within 1.2%, and nine in ten within 3.8%."}, "notes": ["The magnetic order has less symmetry than the atoms, and the modes are averaged over its domains, so any splitting that it causes is left out.", "Scattering by magnons is left out.", "The remaining notes are on the crystal's structure and ground state.", "r²SCAN can choose the wrong magnetic order, or give one to a crystal that really has none."], "caution": "The crystal's structure or ground state is in some doubt; see the notes after the results.", "values": {"lines_allowed_by_symmetry": 0, "strongest_line_cm-1": null, "strongest_line_percent_of_area": null, "strongest_line_efficiency_1e-9_per_cm_per_sr": 0, "total_efficiency_1e-9_per_cm_per_sr": 0, "lines": [], "optical_modes_by_where_symmetry_allows_them": {"infrared": "T1u"}}, "structure": {"cell": {"a": 4.142}, "sites": [["Cr", "4a", 0, 0, 0], ["N", "4b", 0.5, 0.5, 0.5]], "relaxed_in": "r²SCAN", "starting_structure": "a measured one from the Crystallography Open Database"}, "measured": ["The measured highest infrared-active phonon that isn't an LO mode is about 403 cm⁻¹, at room temperature, by far-infrared ellipsometry, on a film (Dinh et al., arXiv:2511.22484, 2025).", "A measured frequency includes anharmonicity, which a harmonic one leaves out, and a mode that the measurement doesn't see can lie higher."], "ground_state": {"method": "r²SCAN", "program": "dft", "energy_above_hull_meV_per_atom": 0, "magnetic_order": "antiferromagnetic"}, "notes_on_the_results": {"notes": ["There is no first-order Raman line. Weaker scattering by pairs of phonons isn't calculated.", "A separate calculation of its harmonic spectrum, by frozen waves, found no imaginary mode at its own wavevectors.", "The remaining notes are on the crystal's structure and ground state.", "In its magnetic order, a distortion strains the crystal by up to 1.7% and shifts atoms by up to 0.08 Å, which is averaged out in the structure that is given.", "Calculated moments can open a gap as narrow as this crystal's in one that is really a metal, as r²SCAN's do in TaSe₂, though a real gap may also be wider."]}, "run_times": {"this_property": ["r²SCAN finite-difference Γ-point phonons with their ground state (8 atoms, 540 k-points, spin-polarised): 96 s on 16 vCPUs (Intel Xeon)."]}}